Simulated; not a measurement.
{"formula": "RbLiPuCl5", "space_group": "C2/c", "property": "magnetic ground state among collinear orders", "method": {"name": "r²SCAN+rVV10", "program": "dft", "known_error": "On compounds of Ce, Yb and the actinides in our tests, it told rightly whether a magnet has a net moment or is an antiferromagnet in 29 of 41, and gave moments to 30 of 43 that have no magnetic order."}, "notes": ["The moments are spins alone, and a site's is that within a sphere whose radius is about 0.4 of its atom's shortest bond.", "The values with spin–orbit coupling rest on a further run, with no atom moved and the spins started along c. All the others leave it out. A small change in an actinide's spin doesn't show that the coupling matters little.", "A partly filled 5f shell has several states in r²SCAN, and a calculation can end in one that is up to 0.1 eV per atom above the lowest, with another gap and another ranking of the magnetic orders.", "The moments on plutonium are the spins alone, without the orbital moment, which opposes the spin and is usually as large or larger. The real moments on plutonium, and their order, may be quite different, or they may vanish. With five 5f electrons plutonium's real moment is about 1 μB at most, and with six it is zero, so a larger spin here doesn't mean a larger real moment.", "r²SCAN puts the filled 5f levels of plutonium too high and the empty ones too low, so the real gap may be much wider than r²SCAN's, as it was by 1.5 to 2 eV in our tests of three dioxides.", "With spin–orbit coupling a gap in r²SCAN+rVV10 is usually too narrow, so it needn't be nearer the real one than the gap without."], "caution": "Some of these results are doubtful; see the notes after them.", "structure": {"cell": {"a": 8.677, "b": 12.113, "c": 9.863, "beta": 110.84}, "sites": [["Rb", "4e", 0, 0.358, 0.25], ["Li", "4e", 0, 0.6887, 0.25], ["Pu", "4a", 0, 0, 0], ["Cl", "4e", 0, 0.095, 0.25], ["Cl", "8f", 0.1137, 0.2007, 0.6134], ["Cl", "8f", 0.1861, 0.4269, 0.937]], "relaxed_in": "r²SCAN+rVV10", "starting_structure": "a calculated one from the Alexandria database"}, "values": {"magnetic_order": "ferromagnetic", "kind_of_order_is_decided_in_this_method": false, "net_moment_μB_per_formula_unit": 5.0, "magnetisation_T": 0.24, "site_moments_μB": {"Pu": 4.71}, "with_spin_orbit": {"sizes_of_spin_moments_μB": {"Pu": 4.55}, "net_spin_moment_μB_per_formula_unit": 4.86}, "without_it_on_the_same_k_points": {"sizes_of_spin_moments_μB": {"Pu": 4.71}, "net_spin_moment_μB_per_formula_unit": 5.0}, "list_of_orders": [{"order": "spins opposed in none of the Pu–Pu pairs at 4.93 Å and half at 7.45 Å", "energy_meV_per_magnetic_atom": -0.2}, {"order": "spins opposed in none of the Pu–Pu pairs at 4.93 Å and all at 7.45 Å", "energy_meV_per_magnetic_atom": -0.2}, {"order": "parallel spins", "energy_meV_per_magnetic_atom": 0}, {"order": "spins opposed in half of the Pu–Pu pairs at 4.93 Å and none at 7.45 Å", "energy_meV_per_magnetic_atom": 1.7}, {"order": "spins opposed in all of the Pu–Pu pairs at 4.93 Å and all at 7.45 Å", "energy_meV_per_magnetic_atom": 3.8}]}, "ground_state": {"method": "r²SCAN+rVV10", "program": "dft", "energy_above_hull_meV_per_atom": 66}, "notes_on_the_results": {"notes": ["By their coarse meshes of k-points, the list's energies can be several meV off.", "The magnetic order is undecided, since the lowest states are too close to rank with confidence. One of them has opposed spins and no net moment, and the values are for another.", "This is the lowest state found from seven collinear starts. The list's distances and energies, per Pu, are from rougher runs with fewer k-points, on the structure relaxed from parallel spins. With the full k-points, and relaxed only where that promised a gain, the best other state lies 0.1 meV per Pu higher. In the rougher runs, an opposed order at +2.2 meV per Pu has a gap in r²SCAN+rVV10 that is 0.05 eV wider than parallel spins'. The list leaves out further states, from +2.2 up.", "A run with spin–orbit coupling can settle in several states, so it was started both afresh and from the saved density of a run without the coupling. The start from the density gives the values with the coupling, since it ended 10 meV per Pu atom below the fresh start, which had a gap of 0.76 eV. These starts can't rule out a still lower state. Each run that read the density was on the DFT code, and its time includes a repeat of the run that saved it."]}}